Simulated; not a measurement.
{"series": "Knocking H, kicked with any ligands of its own, off Si(111), with one H on each top Si atom, along the normal, after a modification (added H)", "what_changes": "the coverage, and with it the site", "about": "These values are gathered from the members' own records, and the series may have further members that aren't given here. A pair of members is compared in the methods that have both. The methods disagree on it if two put it in opposite orders, each by more than any stated margin, and it's otherwise too close to tell if one is within that margin. Signs are counted likewise. A percentage is null where the mean size is within the margin. Agreement between methods doesn't show that they're right.", "quantities": [{"quantity": "the least kick that takes it off, in eV", "methods_and_checks": ["Molecular dynamics in r²SCAN in VASP, on few k-points, with each threshold found to within 3%. Where surfaces are compared, each has one site, chosen for its few bonds to the host, and beside a foreign atom if any is. It needn't be the easiest site. A group's atoms all get the same velocity, and the threshold for a recoil of just one of them could be quite different. A sample was searched again in other functionals. Three thresholds in r²SCAN were checked against electron-beam damage. A threshold's largest part is the energy to free an atom, which was checked by 24 elements' cohesive energies, without zero-point or spin–orbit terms. In r²SCAN those are a mean of 0.36 eV (6%) off, and the differences between elements 0.51 eV (25%), of which 94% have the right sign. The three thresholds meet the marks that were set beforehand, but those differences miss theirs, of 20%, so a comparison between elemental solids is rough."], "members": [{"member": "none: H from atom 63, with 1 bond to Si", "r²SCAN": 3.55}, {"member": "2 in the cell, or 1.7 per nm²: H from atom 72, with 1 bond to Si", "r²SCAN": 3.5}, {"member": "4 in the cell, or 3.5 per nm²: H from atom 74, with 1 bond to Si", "r²SCAN": 4.0}, {"member": "6 in the cell, or 5.2 per nm²: H from atom 76, with 1 bond to Si", "r²SCAN": 4.18}, {"member": "8 in the cell, or 6.9 per nm²: H from atom 77, with 1 bond to Si", "r²SCAN": 4.13}, {"member": "12 in the cell, or 10.4 per nm²: H from atom 45, with 1 bond to Si", "r²SCAN": 3.71}]}, {"quantity": "the frozen removal energy, in eV", "methods_and_checks": ["In VASP, on few k-points. The energy to take the kicked atoms far away with every atom frozen, theirs and the slab's, as single points on the r²SCAN structure. The slab and the free atoms are each neutral, and each the lowest that a few starting spins led to. The other methods start from r²SCAN's electronic states, and only rVV10 has long-range dispersion. Nothing relaxes, so it's more than a desorption energy. It can't be measured."], "members": [{"member": "none: H from atom 63, with 1 bond to Si", "r²SCAN": 3.51, "r²SCAN+rVV10": 3.52, "PBEsol": 3.51, "RPBE": 3.36, "HSE06": 3.5}, {"member": "2 in the cell, or 1.7 per nm²: H from atom 72, with 1 bond to Si", "r²SCAN": 3.45, "r²SCAN+rVV10": 3.46, "PBEsol": 3.47, "RPBE": 3.3, "HSE06": 3.45}, {"member": "4 in the cell, or 3.5 per nm²: H from atom 74, with 1 bond to Si", "r²SCAN": 3.64, "r²SCAN+rVV10": 3.65, "PBEsol": 3.65, "RPBE": 3.48, "HSE06": 3.63}, {"member": "6 in the cell, or 5.2 per nm²: H from atom 76, with 1 bond to Si", "r²SCAN": 3.82, "r²SCAN+rVV10": 3.83, "PBEsol": 3.85, "RPBE": 3.69, "HSE06": 3.81}, {"member": "8 in the cell, or 6.9 per nm²: H from atom 77, with 1 bond to Si", "r²SCAN": 3.82, "r²SCAN+rVV10": 3.83, "PBEsol": 3.85, "RPBE": 3.69, "HSE06": 3.81}, {"member": "12 in the cell, or 10.4 per nm²: H from atom 45, with 1 bond to Si", "r²SCAN": 3.66, "r²SCAN+rVV10": 3.67, "PBEsol": 3.68, "RPBE": 3.52, "HSE06": 3.65}], "agreement": {"margin": 0.1, "all methods": {"on_each_member's_sign": {"agree": 6, "disagree": 0}, "on_each_pair's_order": {"agree": 12, "disagree": 0, "too_close_to_tell": 3}}, "r²SCAN+rVV10 against r²SCAN": {"on_each_member's_sign": {"agree": 6, "disagree": 0}, "on_each_pair's_order": {"agree": 12, "disagree": 0, "too_close_to_tell": 3}, "mean_difference": 0.01, "mean_absolute_difference_as_percent_of_the_mean_size": 0.3, "mean_absolute_difference_in_changes_between_members_as_percent_of_their_mean_size": 0.0}, "PBEsol against r²SCAN": {"on_each_member's_sign": {"agree": 6, "disagree": 0}, "on_each_pair's_order": {"agree": 12, "disagree": 0, "too_close_to_tell": 3}, "mean_difference": 0.0183, "mean_absolute_difference_as_percent_of_the_mean_size": 0.5, "mean_absolute_difference_in_changes_between_members_as_percent_of_their_mean_size": 7.5}, "RPBE against r²SCAN": {"on_each_member's_sign": {"agree": 6, "disagree": 0}, "on_each_pair's_order": {"agree": 12, "disagree": 0, "too_close_to_tell": 3}, "mean_difference": -0.143, "mean_absolute_difference_as_percent_of_the_mean_size": 3.9, "mean_absolute_difference_in_changes_between_members_as_percent_of_their_mean_size": 7.9}, "HSE06 against r²SCAN": {"on_each_member's_sign": {"agree": 6, "disagree": 0}, "on_each_pair's_order": {"agree": 12, "disagree": 0, "too_close_to_tell": 3}, "mean_difference": -0.00833, "mean_absolute_difference_as_percent_of_the_mean_size": 0.2, "mean_absolute_difference_in_changes_between_members_as_percent_of_their_mean_size": 1.8}}}]}